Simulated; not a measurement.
{"formula": "NaGdRe4O16·4H2O", "space_group": "P-4n2", "property": "refractive index and optical absorption", "method": {"name": "r²SCAN by independent particles, moved to HSE06's gap, without excitons, local fields, phonons or spin–orbit coupling", "program": "dft", "known_error": "We have no test on magnets, and in our tests on 54 other crystals with direct gaps over 1.2 eV, it missed the refractive index measured below the gap by 3% on average."}, "notes": ["In a magnet one shift for all transitions is crude, and those within an ion's own shell, which colour many such crystals, are missing. r²SCAN misplaces the f levels of Gd, so the transitions from or to them are unreliable.", "The onsets share the error of HSE06's gap. In our tests on 35 oxides of early transition metals to which it gave over 4 eV, HSE06's gap was always wider than the measured one, mostly an edge of absorption, by 1.0 eV on average.", "Coordinates of k are in the reciprocal axes of the conventional cell.", "The remaining notes are on the crystal's structure and ground state.", "The gap in r²SCAN is typically 20 to 30% too narrow, by our tests.", "r²SCAN can choose the wrong magnetic order, or give one to a crystal that really has none."], "caution": "The crystal's structure or ground state is in some doubt; see the notes after the results.", "structure": {"cell": {"a": 12.476, "c": 5.731}, "sites": [["Na", "2a", 0, 0, 0], ["Gd", "2c", 0, 0.5, 0.25], ["Re", "8i", 0.0918, 0.2098, 0.4445], ["O", "8i", 0.0225, 0.141, 0.6562], ["O", "8i", 0.0511, 0.1699, 0.1696], ["O", "8i", 0.0591, 0.6463, 1.014], ["O", "8i", 0.0631, 0.3463, 0.4656], ["O", "8i", 0.1913, 0.7726, 0.5168], ["H", "8i", 0.0225, 0.7151, 0.0175], ["H", "8i", 0.1352, 0.6618, -0.0074]], "relaxed_in": "r²SCAN", "starting_structure": "a measured one from the Crystallography Open Database"}, "values": {"refractive_index_at_long_wavelengths": 1.81, "electronic_permittivity": 3.29, "refractive_index_at_589_nm": 1.85, "refractive_index_at_589_nm_by_polarisation": {"across c": 1.86, "along c": 1.84}, "birefringence_at_long_wavelengths": 0.021, "birefringence_at_589_nm": 0.022, "abbe_number": 32, "onset_of_direct_absorption_at_1_per_μm_eV": 5.81, "onset_above_band_gap_eV": 0.05, "onset_of_direct_absorption_at_10_per_μm_eV": 5.81, "direct_absorption_at_589_nm_per_μm": 0, "efficiency_of_an_ideal_solar_cell_0.5_μm_thick_by_direct_absorption_percent": 0.0}, "ground_state": {"method": "r²SCAN", "program": "dft", "energy_above_hull_meV_per_atom": 4, "magnetic_order": "ferromagnetic", "kind_of_order_is_decided_in_this_method": false}, "notes_on_the_results": {"notes": ["Every transition is moved up by 1.10 eV, which makes the least direct gap 5.81 eV, as in HSE06. The band gap in HSE06 is 5.76 eV, and without phonons nothing is absorbed between the two.", "The transition across r²SCAN's least direct gap, at a point near k = (0.28, 0.28, 0.46), is allowed: its Kane energy 2|p|²/m is 7.42 eV, as a mean over polarisations. Several states lie at each end, and the Kane energy is summed over those at one end.", "The polarisations' onsets lie close together: their spread, from where one reaches 1 per μm to where all do, is 0.01 eV.", "Up to 13 eV, the mean ε₂, smoothed by 0.1 eV, has peaks of 8.0 at 6.3 eV, 3.7 at 8.5 eV, 4.2 at 10.3 eV and 3.0 at 11.9 eV.", "The remaining notes are on the crystal's structure and ground state.", "The crystal's relaxation moved far from the starting structure.", "The magnetic order is undecided, since the lowest states are too close to rank with confidence."]}, "run_times": {"this_property": ["HSE06 single point with band energies (68 atoms, 8 k-points, bands at 5 k-points, spin-polarised): 2.7 min on 32 vCPUs (AMD EPYC).", "r²SCAN single point with independent-particle optics (68 atoms, 63 k-points, 480 bands, k·p interpolation between the k-points, spin-polarised): 4.6 min on 16 vCPUs (AMD EPYC).", "r²SCAN single point with independent-particle optics (68 atoms, 63 k-points, 1 k-point for the optics, 188 empty bands, spin-polarised): 6.3 min on 16 vCPUs (AMD EPYC).", "Together these used 4.3 vCPU-hours."]}}